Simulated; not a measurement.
{"formula": "Ca2Co2CP2", "space_group": "C2/m", "property": "electric field gradients and quadrupole couplings", "method": {"name": "r²SCAN", "program": "dft", "known_error": "In our tests on 74 crystals, none a known magnet or with a U, 83 quadrupole couplings lay typically 10% from the measured ones, but small ones can be far off, and in four salts with nearly degenerate d orbitals Fe's Mössbauer splittings were mostly 1.6 to 3 times too large."}, "notes": ["The gradients are for atoms at rest. Vzz is the tensor's principal value of largest size. A coupling is the size of eQVzz/h, for the isotope's tabulated quadrupole moment Q (Stone, IAEA, INDC(NDS)-0833, 2021).", "The gradients are those of the magnetic state, whose order, uneven filling of the orbitals or slight distortion can give a site a gradient or an asymmetry that the structure's symmetry forbids. Where it makes a site's atoms differ, the largest is given. An NQR line leaves out the hyperfine field of that order, which would split it.", "The remaining notes are on the crystal's structure and ground state.", "r²SCAN puts the magnetic metals Cr, Fe and Co too low in energy beside many of their compounds, so one that has been made can seem unstable, most of all where that element is among its competing phases."], "caution": "Some of these results are doubtful; see the notes after them.", "values": {"sites": {"Ca": {"Vzz_1e21_V_per_m2": -1.13, "asymmetry": 0.99, "isotope": "43Ca", "quadrupole_coupling_size_MHz": 1.12, "highest_NQR_line_MHz": 0.214}, "Co": {"Vzz_1e21_V_per_m2": 3.2, "asymmetry": 0.03, "Vzz_axis": "at 29° to its shortest bond (to C)", "isotope": "59Co", "quadrupole_coupling_size_MHz": 32.5, "highest_NQR_line_MHz": 6.97}, "C": {"Vzz_1e21_V_per_m2": -3.35, "asymmetry": 0.02}, "P": {"Vzz_1e21_V_per_m2": 3.05, "asymmetry": 0.64}}}, "structure": {"cell": {"a": 10.578, "b": 3.764, "c": 6.678, "beta": 125.23}, "sites": [["Ca", "4i", 0.4396, 0, 0.6875], ["Co", "4i", 0.1857, 0, 0.0699], ["C", "2a", 0, 0, 0], ["P", "4i", 0.187, 0, 0.7381]], "relaxed_in": "r²SCAN", "starting_structure": "a calculated one from the Alexandria database"}, "ground_state": {"method": "r²SCAN", "program": "dft", "energy_above_hull_meV_per_atom": 112, "magnetic_order": "antiferromagnetic"}, "notes_on_the_results": {"notes": ["By Löwdin's projections, Co's d orbitals hold 7.85 electrons, and dxy + dx²−y² − (dxz + dyz)/2 − dz² is +0.23, with z along the axis of Vzz. These counts move charge from anions to cations, so they compare only between sites with like neighbours, and to about 0.03 electron. A positive imbalance makes Vzz more positive, but uneven p orbitals, which aren't counted, often outweigh it.", "At Ca, C and P, a coarser mesh of k-points may change the gradient by up to a quarter, or by 0.04 × 10²¹ V/m² where it is small.", "Where the asymmetry is near 1, Vzz's sign and axis say little.", "The remaining notes are on the crystal's structure and ground state.", "DFT often gives a metal weak moments that the real one lacks, so this one's may not be real."]}, "run_times": {"this_property": ["r²SCAN single point with electric field gradients, 2 runs (14 atoms, spin-polarised): 27 s (480 k-points) and 75 s (972 k-points) on 16 vCPUs.", "r²SCAN single point (14 atoms, 576 k-points, spin-polarised): 2.2 min on 16 vCPUs (Intel Xeon).", "Together these used 62 vCPU-minutes."]}}